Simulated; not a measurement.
{"formula": "RbKGa2Cl8", "space_group": "R-3", "property": "relaxed structure and formation energy", "method": {"name": "r²SCAN+rVV10", "program": "dft"}, "notes": ["A learned potential took the relaxation's first steps, and DFT finished it. No distortion of lower symmetry was looked for, except any that an order of spins or orbitals brings, so the crystal may be unstable against one.", "The hull is built from a list of measured and predicted phases of these elements, in the same method. Most of those were relaxed by a learned potential and then loosely by DFT, which in a few left the potential's cell as it was.", "A label such as Cl1 counts that element's sites, in the structure's order.", "The formation energy is relative to bcc Rb, bcc K, α-Ga and Cl₂ molecules.", "Our list of phases has no other structure of this formula, so none was compared.", "The gap of a halide in r²SCAN+rVV10 is typically 25 to 35% too narrow, by our tests."], "values": {"formation_energy_eV_per_atom": -1.791, "energy_above_hull_meV_per_atom": 6, "cohesive_energy_eV_per_atom": 3.32, "band_gap_eV": 5.26, "gap_is_direct": true, "least_direct_gap_eV": 5.26, "density_g_per_cm3": 2.62, "volume_Å3_per_atom": 28.91, "magnetic_order": "none", "dimensions_of_bonding": 3, "is_polar": false, "nearest_neighbours_Å": {"Ga–Cl": 2.18, "K–Cl": 3.14, "Rb–Cl": 3.45}, "neighbours": {"Rb": "12 Cl (6 at 3.45 and 6 at 3.83 Å) [RbCl₁₂ cuboctahedron]", "K": "6 Cl at 3.14 Å [KCl₆ octahedron]", "Ga": "4 Cl at 2.18 Å [GaCl₄ tetrahedron]", "Cl1": "1 Ga at 2.18 Å and 3 Rb at 3.83 Å", "Cl2": "1 Ga at 2.18 Å, 1 K at 3.14 Å and 1 Rb at 3.45 Å"}, "lowest_mixture_of_other_formulas": [{"formula": "KGaCl4", "space_group": "P2_1/c", "share_of_atoms": 0.5, "formation_energy_eV_per_atom": -1.789, "structure_is_from": "the Materials Project"}, {"formula": "RbGaCl4", "space_group": "Pnma", "share_of_atoms": 0.5, "formation_energy_eV_per_atom": -1.806, "structure_is_from": "the Materials Project"}], "energy_above_that_mixture_meV_per_atom": 6}, "structure": {"cell": {"a": 6.631, "c": 27.327}, "sites": [["Rb", "3a", 0, 0, 0], ["K", "3b", 0, 0, 0.5], ["Ga", "6c", 0, 0, 0.2576], ["Cl", "6c", 0, 0, 0.3373], ["Cl", "18f", -0.0033, 0.391, 0.4355]], "relaxed_in": "r²SCAN+rVV10", "before_relaxation": {"source": "a calculated one from the Alexandria database", "space_group": "R-3", "cell": {"a": 6.873, "c": 28.856}, "sites": [["Rb", "3a", 0, 0, 0], ["K", "3b", 0, 0, 0.5], ["Ga", "6c", 0, 0, 0.2564], ["Cl", "6c", 0, 0, 0.3327], ["Cl", "18f", 0.0058, 0.3939, 0.4349]]}}, "notes_on_the_results": {"notes": ["No moments survive from a start with parallel spins.", "The band gap is direct, at Γ."], "on_the_method": {"known_error": "On compounds with a large volume per atom in our tests, it missed measured formation enthalpies by 0.06 eV per atom and volumes by 1.7% on average. Its competing phases and elements may have used any of our builds. Put on one zero, their energies agreed within 0.13 meV per atom in nine of ten, but about one magnetic run in fifty ended in another state."}}, "run_times": {"relaxation_and_ground_state": ["The learned potential PET-MAD, first guess at the structure, which DFT may not use (12 atoms): 20 s on 4 vCPUs (AMD EPYC).", "r²SCAN+rVV10 single point (12 atoms, 32 k-points, spin-polarised): 16 s on 4 vCPUs (Intel Xeon).", "r²SCAN+rVV10 single point (12 atoms, 196 k-points): 6 s on 16 vCPUs (AMD EPYC).", "r²SCAN+rVV10 relaxation (12 atoms, 32 k-points, 6 steps): 7 s on 16 vCPUs (Intel Xeon).", "r²SCAN+rVV10 single point with band energies (12 atoms, 32 k-points, bands at 50 k-points): 9 s on 16 vCPUs (Intel Xeon).", "r²SCAN+rVV10 single point with band energies (12 atoms, 32 k-points, bands at 3 k-points): 13 s on 4 vCPUs (Intel Xeon).", "Together these used 9.1 vCPU-minutes."]}}